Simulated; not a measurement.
{"formula": "Sc2Zr3NbN6", "space_group": "C2/m", "property": "plasma frequency and Fermi velocity", "method": {"name": "r²SCAN", "program": "The DFT code and BoltzTraP2 26.3.1", "known_error": "In our tests on 28 metals, its plasma frequencies missed the measured ones by 13% in the median and were mostly too high, most of all in the magnets Fe and FeSn, at 1.7 and 2.6 times the measured."}, "notes": ["The sums over the Fermi surface are at 300 K, without spin–orbit coupling. The plasma frequency is Drude's, unscreened. All electrons are taken to have one mean free path λ, which isn't calculated. Correlations that make electrons heavier are left out."], "caution": "Some of these results are doubtful; see the notes after them.", "values": {"plasma_frequency_eV": 5.17, "rms_fermi_velocity_1e5_m_per_s": 6.74, "resistivity_times_mean_free_path_1e-16_ohm_m2": 13.2, "lowest_plasma_frequency_eV": 3.96, "highest_plasma_frequency_eV": 6.58, "resistivity_times_mean_free_path_along_best_axis_1e-16_ohm_m2": 8.59, "resistivity_times_mean_free_path_along_worst_axis_1e-16_ohm_m2": 21.4}, "structure": {"cell": {"a": 5.55, "b": 9.614, "c": 5.516, "beta": 109.63}, "sites": [["Sc", "4g", 0, 0.1666, 0], ["Zr", "2c", 0, 0, 0.5], ["Zr", "4h", 0, 0.3323, 0.5], ["Nb", "2b", 0, 0.5, 0], ["N", "4i", 0.2457, 0, 0.2519], ["N", "8j", 0.2506, 0.3315, 0.2455]], "relaxed_in": "r²SCAN", "starting_structure": "a calculated one from the Alexandria database"}, "ground_state": {"method": "r²SCAN", "program": "dft", "energy_above_hull_meV_per_atom": 54, "magnetic_order": "none"}, "notes_on_the_results": {"notes": ["The plasma frequency is 6.58 eV at 14° from [101], 4.60 along b and 3.96 at 13° from [10−1], with a root mean square of 5.17. On their own k-mesh, these sums have 0.26 states per eV and atom at the Fermi level.", "The resistivity times λ is 8.59 × 10⁻¹⁶ Ω m² at 13° from [101], 15.5 along b and 21.4 at 13° from [10−1], with a harmonic mean of 13.2.", "A check of the slopes at some points suggests that the interpolation makes the plasma frequency about 4% too low."]}, "run_times": {"this_property": ["r²SCAN single point with band energies, 16 runs (12 atoms, 288 k-points): from 11 s (bands at 165 k-points) to 42 s (bands at 1,577 k-points) on 16 vCPUs (AMD EPYC), summing to 6.1 min.", "BoltzTraP2, band interpolation and Boltzmann transport, 3 runs (12 atoms, 6 bands): from 10 s (165 irreducible k-points) to 16 s (1,233 irreducible k-points) on 4 vCPUs (AMD EPYC), summing to 37 s.", "BoltzTraP2, band interpolation and Boltzmann transport, 2 runs (12 atoms, 6 bands): 56 s (3,312 irreducible k-points) and 4.1 min (9,462 irreducible k-points) on 32 vCPUs.", "Together these used 4.3 vCPU-hours."]}}